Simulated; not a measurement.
{"formula": "NaAgHfF6", "space_group": "P-31c", "property": "effective masses", "method": {"name": "r²SCAN without spin–orbit coupling or phonons, as the bare bands' conductivity masses, averaged over each edge's carriers at 300 K", "program": "The DFT code and BoltzTraP2 26.3.1", "known_error": "We have no test on bands as narrow as its holes', whose masses depend strongly on the functional, and whose real carriers often hop as small polarons, while in our tests the electrons' masses of 12 semiconductors were 8% off HSE06's."}, "notes": ["A carrier's mass is the harmonic mean over directions.", "The distance to the next band is the least at one k-point, among the states within 0.1 eV of the edge.", "The remaining notes are on the crystal's structure and ground state.", "r²SCAN puts Cu's and Ag's filled d levels too high, so such a compound's gap is typically 1 to 2 eV too narrow, and can close."], "values": {"electron_mass_mₑ": 0.66, "electron_masses_by_direction_mₑ": {"in the ab plane": 0.67, "along c": 0.65}, "electron_density_of_states_mass_mₑ": 0.66, "effective_density_of_conduction_states_at_300_K_per_cm3": 1.3e+19, "conduction_bottom_at": "Γ", "distance_to_the_next_conduction_band_eV": 1.21, "hole_mass_mₑ": 14, "hole_masses_by_direction_mₑ": {"in the ab plane": 14, "along c": 14}, "hole_density_of_states_mass_mₑ": 16, "effective_density_of_valence_states_at_300_K_per_cm3": 1.7e+21, "valence_top_at": "M", "distance_to_the_next_valence_band_eV": 0.0}, "structure": {"cell": {"a": 5.786, "c": 9.556}, "sites": [["Na", "2c", "1/3", "2/3", 0.25], ["Ag", "2b", 0, 0, 0], ["Hf", "2d", "2/3", "1/3", 0.25], ["F", "12i", 0.037, 0.3827, 0.6353]], "relaxed_in": "r²SCAN", "starting_structure": "a calculated one from the Alexandria database"}, "ground_state": {"method": "r²SCAN", "program": "dft", "energy_above_hull_meV_per_atom": 53, "magnetic_order": "none"}, "run_times": {"this_property": ["r²SCAN single point with band energies, 2 runs (18 atoms, 48 k-points): 16 s (bands at 32 k-points) and 23 s (bands at 29 k-points) on 4 vCPUs (Intel Xeon).", "r²SCAN single point with band energies, 3 runs (18 atoms, 48 k-points): from 16 s (bands at 86 k-points) to 36 s (bands at 320 k-points) on 16 vCPUs (Intel Xeon), summing to 71 s.", "BoltzTraP2, band interpolation and Boltzmann transport (18 atoms, 5 bands, 107 irreducible k-points): 3 s on 4 vCPUs (AMD EPYC).", "Together these used 22 vCPU-minutes."]}}